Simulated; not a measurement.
{"formula": "BeCl2", "space_group": "Ibam", "property": "lattice thermal conductivity", "of": {"temperature_K": 600}, "method": {"name": "the phonons' Boltzmann equation with three-phonon, four-phonon and isotope scattering, and wave-like tunnelling between branches, on forces from r²SCAN+rVV10", "program": "The DFT code, phono3py 4.13 and FourPhonon 1.3, with our own scripts for the force constants", "known_error": "In our test of r²SCAN+rVV10 near 300 K on 14 crystals of layers or chains, and none of molecules, it was typically a factor of 1.4 from the measured value, and mostly too high."}, "notes": ["The conductivity is a mean over directions, for the perfect lattice as it is at 0 K, whether or not that survives to this temperature.", "The force constants were fitted to the forces in 156 randomly displaced supercells, with Born charges found by perturbation theory with r²SCAN.", "The strongest bonds set the cubic forces' share, which says little of a loosely held atom.", "The carriers' medians are weighted by the heat that each mode carries, and that of the free path needn't be the product of the other two. These medians follow whichever modes still carry the heat, so more scattering can raise them.", "Branches are counted from the lowest at each wavevector.", "The phonons' mesh has 2,002 wavevectors, and a listed mode's share of the heat is that of all its equivalent wavevectors together. The modes nearest Γ also stand for the longer waves that the mesh misses, so their shares, and those of the lowest frequencies, depend on the mesh. The four-phonon rates are sampled at random, so the lifetime and share of a mode that is scattered mostly that way can be far off.", "Tunnelling between branches is in the conductivity, and is left out of the shares of the heat and of the medians.", "Wavevectors q are in the reciprocal axes of the conventional cell.", "The remaining notes are on the crystal's structure and ground state.", "A real form can lie above another if it is made at high pressure or temperature. DFT can also misrank two forms, as r²SCAN puts rutile above anatase, and hcp Co above bcc.", "The gap of a halide in r²SCAN+rVV10 is typically 25 to 35% too narrow, by our tests."], "caution": "Some of these results are doubtful; see the notes after them.", "structure": {"cell": {"a": 5.155, "b": 9.693, "c": 5.204}, "sites": [["Be", "4a", 0, 0, 0.25], ["Cl", "8j", 0.2129, 0.1135, 0]], "relaxed_in": "r²SCAN+rVV10", "starting_structure": "a measured one from the Crystallography Open Database"}, "values": {"conductivity_W_per_m_K": 2.1, "conductivity_by_axis_W_per_m_K": {"a": null, "b": null, "c": 5.5}, "isotopically_pure_conductivity_W_per_m_K": 2.1, "conductivity_in_100_nm_grains_W_per_m_K": 1.9, "frequency_below_which_heat_is_carried_in_100_nm_grains_cm-1": {"50%": 127, "90%": 296}, "percent_of_heat_by_the_lowest_three_branches_in_100_nm_grains": 34, "lattice_thermal_diffusivity_mm2_per_s": 1.2, "isochoric_heat_capacity_MJ_per_m3_K": 1.8, "heat_carriers": {"median_free_path_nm": 3.2, "median_speed_km_per_s": 4.0, "median_lifetime_ps": 0.91, "percent_of_heat_capacity_that_carries_half_the_heat": 5.2}, "frequency_below_which_heat_is_carried_cm-1": {"50%": 107, "90%": 270}, "percent_of_heat_by_frequency_cm-1": {"0 to 100": 42, "100 to 200": 39, "200 to 300": 10, "300 to 400": 1, "400 to 500": 0, "500 to 600": 4, "over 600": 3}, "percent_of_heat_by_branch": {"1": 6, "2": 9, "3": 22, "4": 14, "5": 2, "6": 5, "7 to 18": 42}, "modes_that_carry_the_most_heat": [{"branch": 3, "at": "q = (0, 0, 1/11)", "equivalent_wavevectors": 2, "frequency_cm-1": 36, "speed_km_per_s": 6.1, "lifetime_ps": 18, "percent_of_heat": 2.5}, {"branch": 3, "at": "q = (1/13, 1/7, 1/11)", "equivalent_wavevectors": 8, "frequency_cm-1": 38, "speed_km_per_s": 5.6, "lifetime_ps": 7.5, "percent_of_heat": 2.4}, {"branch": 3, "at": "q = (1/13, 0, 1/11)", "equivalent_wavevectors": 4, "frequency_cm-1": 37, "speed_km_per_s": 5.9, "lifetime_ps": 10, "percent_of_heat": 2.1}, {"branch": 3, "at": "q = (0, 1/7, 1/11)", "equivalent_wavevectors": 4, "frequency_cm-1": 37, "speed_km_per_s": 5.9, "lifetime_ps": 9.8, "percent_of_heat": 1.9}, {"branch": 3, "at": "q = (1/13, 1/7, 2/11)", "equivalent_wavevectors": 8, "frequency_cm-1": 72, "speed_km_per_s": 5.8, "lifetime_ps": 3.9, "percent_of_heat": 1.1}, {"branch": 3, "at": "q = (2/13, 1/7, 1/11)", "equivalent_wavevectors": 8, "frequency_cm-1": 41, "speed_km_per_s": 4.8, "lifetime_ps": 4.2, "percent_of_heat": 0.8}, {"branch": 3, "at": "q = (0, 1/7, 2/11)", "equivalent_wavevectors": 4, "frequency_cm-1": 71, "speed_km_per_s": 5.8, "lifetime_ps": 5.2, "percent_of_heat": 0.8}, {"branch": 3, "at": "q = (1/13, 2/7, 1/11)", "equivalent_wavevectors": 8, "frequency_cm-1": 42, "speed_km_per_s": 4.8, "lifetime_ps": 3.9, "percent_of_heat": 0.7}], "heat_capacity_weighted_anharmonic_linewidth_percent_of_frequency": 7.5, "that_linewidth_without_four_phonon_scattering_percent": 3.5, "cubic_forces_at_classical_thermal_displacements_percent_of_harmonic": 26, "four_phonon_percent_of_heat_carrying_phonons_scattering": 41, "tunnelling_percent_of_conductivity": 12}, "ground_state": {"method": "r²SCAN+rVV10", "program": "dft", "energy_above_hull_meV_per_atom": 16, "magnetic_order": "none"}, "notes_on_the_results": {"notes": ["The lowest value by direction isn't settled, since much of it is tunnelling between modes, which this method overestimates across weakly bound layers or chains. So only the highest counts as a value. The middle principal value, 0.47, may be too high, since 25% of it is tunnelling between modes, which this method overestimates across weakly bound chains or molecules.", "The conductivity would be 100% higher without four-phonon scattering, and 2% lower in the relaxation-time approximation. The rise without four-phonon scattering is more than those collisions' share suggests, partly since it rests on modes with little other scattering, which are sampled coarsely.", "Our own correction for the longest sound waves, which phono3py's mesh samples poorly, gives 4% of the conductivity.", "The grains' walls are taken to scatter every phonon. The conductivity in grains includes 0.26 W/(m K) of tunnelling, which was calculated again with the walls' scattering added to the modes' widths.", "Tunnelling isn't calculated again for the mean values without four-phonon scattering and with one isotope of each element, but is held at 0.26 W/(m K).", "By the fitted force constants, the lowest optical mode at Γ is 78 cm⁻¹, with 100% of its kinetic energy on Cl; and the lowest mode of the waves that double the cell, at q = (1/2, 1/2, 0), is 38 cm⁻¹, moving the atoms mostly along c, with 89% of its kinetic energy on Cl and 11% on Be. Under 40 cm⁻¹ the fit can be off by tens of cm⁻¹, and can hide a weak instability. A mode can be low because its atoms are heavy, so these shares needn't show which atom is held most loosely.", "At 600 K its phonons are strongly damped. Heat then also shifts their frequencies, which is left out, and can change the value by a third or more.", "A separate calculation of its harmonic spectrum, by frozen waves, found no imaginary mode at its own wavevectors.", "The remaining notes are on the crystal's structure and ground state.", "The crystal lies 16 meV per atom above another structure of this formula, a measured one (COD 1526854) in space group I4_1/acd."]}, "run_times": {"this_property": ["Drawing of randomly displaced supercells: 1 s on 4 vCPUs (Intel Xeon).", "r²SCAN+rVV10 single point, 158 runs: from 5 s (24 atoms, 4 k-points) to 14 s (30 atoms, 2×2×2 k-mesh) on 4 vCPUs (AMD EPYC), summing to 23 min.", "r²SCAN+rVV10 single point, 2 runs (30 atoms, 12 k-points): 7 s each on 16 vCPUs (AMD EPYC).", "r²SCAN DFPT permittivity and Born charges with their ground state (6 atoms, 75 k-points, further k-points of its own for the field's response): 12 s on 4 vCPUs (AMD EPYC).", "phono3py and FourPhonon, phonon Boltzmann transport with three-phonon scattering and randomly sampled four-phonon processes, after a fit of force constants to given forces (6 atoms, 2,002 three-phonon q-points): 4.0 min on 16 vCPUs (AMD EPYC).", "Together these used 2.7 vCPU-hours."]}}